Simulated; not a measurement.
{"formula": "MnRh4Zn3", "space_group": "Pmmm", "property": "orbital make-up of the electronic states", "method": {"name": "r²SCAN, with Löwdin's projections of the states", "program": "our DFT code", "known_error": "In our tests on 61 crystals, our DFT code and VASP agreed within 0.05 eV on a centre and 1 point on a share nine times in ten, but another choice of orbitals often changes a share by 10 to 60% of itself, and typically moves a centre by 0.1 eV, or by 0.3 for an early metal's d and 0.7 for a metal's p."}, "notes": ["Our DFT code projects the states on free atoms' orbitals, made orthogonal by Löwdin's method, and our own script averages over energy, so counts and shares are approximate.", "A shell's centre is the mean energy of the middle 80% of its filled states, over all its element's atoms, and its marks are the means around their 10% and 90% points. Its count includes its share of the bonds, so a formally empty shell has one too.", "In our tests against measurement (in arXiv:1505.05245 and arXiv:2007.11150), r²SCAN put the d states of Zn and Cd 1.6 to 3.2 eV too high.", "Energies are from the Fermi level, and states are counted down to −12 eV, or −17 for Zn 3d. A shell may have gaps between its marks, so its centre is a mean and needn't be a level. Weight in a distant band can pull a mark far out, and the centre too.", "Densities of states are of both spins, and are converged to about 5%, except beside narrow peaks and in dips. Those at the Fermi level are averaged over about 0.1 eV, so beside a steep edge they take in its tail.", "The rest of the states lies in shells that aren't named, such as most elements' outer s, or in no orbital, as between the atoms. Most metals' empty p shells aren't projected on, so their neighbours' counts and shares take in part of that weight.", "The remaining notes are on the crystal's structure and ground state.", "r²SCAN can give a metal moments that are too large, or that the real one lacks, and can choose the wrong order."], "structure": {"cell": {"a": 3.019, "b": 4.215, "c": 8.422}, "sites": [["Mn", "1a", 0, 0, 0], ["Rh", "1f", 0.5, 0.5, 0], ["Rh", "1h", 0.5, 0.5, 0.5], ["Rh", "2s", 0.5, 0, 0.2482], ["Zn", "1c", 0, 0, 0.5], ["Zn", "2r", 0, 0.5, 0.2504]], "relaxed_in": "r²SCAN", "starting_structure": "a calculated one from the Alexandria database"}, "values": {"filled_shells": {"Mn 3d": {"electrons_per_atom": 5.5, "centre_eV": -2.84, "lower_mark_eV": -4.6, "upper_mark_eV": -1.0}, "Rh 4d": {"electrons_per_atom": 8.6, "centre_eV": -2.22, "lower_mark_eV": -4.8, "upper_mark_eV": -0.6}, "Zn 3d": {"electrons_per_atom": 10.0, "centre_eV": -6.79, "lower_mark_eV": -7.1, "upper_mark_eV": -5.8}}, "states_at_the_fermi_level_per_eV_per_atom": 0.55, "mean_states_per_eV_per_atom_in_ranges_from_the_fermi_level": {"−1.5 to 0 eV": 1.22, "−0.3 to 0 eV": 0.57, "0 to 0.3 eV": 0.58, "0 to 1.5 eV": 0.31}, "shares_at_the_fermi_level_percent": {"Rh 4d": 69, "Mn 3d": 13, "Zn 3d": 1, "the rest": 17}, "states_at_the_fermi_level_per_eV_per_atom_of_its_element": {"Mn 3d": 0.55, "Rh 4d": 0.76, "Zn 3d": 0.019}}, "ground_state": {"method": "r²SCAN", "program": "our DFT code", "energy_above_hull_meV_per_atom": 7, "magnetic_order": "ferromagnetic"}, "notes_on_the_results": {"notes": ["Within 1.5 eV of the Fermi level the density of states, per eV and atom and averaged over about 0.1 eV, is highest (1.70) at −1.45 eV. Within 1.5 eV of the Fermi level it is lowest (0.18) at +0.85 eV."]}, "run_times": {"this_property": ["Our DFT code, r²SCAN single point with density of states, 2 runs (8 atoms, 2,816-point k-mesh for the density of states, spin-polarised): 54 s (540 k-points) and 1.9 min (1,638 k-points) on 16 vCPUs (AMD EPYC)."]}}